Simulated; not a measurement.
{"material": "RhBi on BAs(001)", "family": "metallic compounds on III–V and II–VI semiconductors", "design": {"semiconductor": "BAs", "face": "(001)", "contact": "RhBi"}, "name": "RhBi on BAs(001)", "semiconductor": "BAs", "semiconductor_face": "(001)", "contact": "RhBi", "contact_structure": "relaxed from COD 9008914", "contact_space_group": "P6_3/mmc", "spin": "none, so any magnetic order is left out", "terminating_element": null, "segregated_element": null, "method": "Periodic cells of alternating semiconductor and contact, each with two interfaces and its own orientation of the contact, which takes the strain. The learned potential PET-MAD chose each cell's endings and arrangement. Our DFT code then relaxed all but the semiconductor's middle in r²SCAN (PAW, 480 eV). A barrier joins r²SCAN's Fermi level to the bulk's HSE06 band edges through the electrostatic potential in that middle, with spin–orbit coupling in the valence edge. It and the interface energy are means of the cell's two interfaces. The interface energy is against the bulk semiconductor and the strained contact, whose strain energy is the learned potential's, at the chemical potentials given, which are in the middle of any range that is left free, and against the pure element for any added atoms. That with no reservoir has each cell at the potentials that favour it least, of those that the two crystals allow. A relaxation has settled once its forces are under 0.12 eV/Å and the next step promises under 0.03 eV, or once they are under 0.35 eV/Å and two steps have gained under 0.03 eV.", "check_against_measurements": {"summary": "This method failed its comparison with measurements on such contacts. Against 47 published barriers of cleanly laid contacts on III–V crystals, nearly all pure metals and two on an antimony-covered face, it was 0.30 eV off (root mean square), and 0.19 eV too low on average. The difference between two contacts on one crystal was 0.22 eV off, which is worse than the 0.17 eV of predicting none, though the difference between two semiconductors under one metal did beat that. These compounds, the ordered alloys and interface energies are unchecked. So these values are this method's, and aren't known to be a real contact's.", "properties": {}}, "notes": ["arsenic's chemical potential is against its layers as r²SCAN relaxed them, which lie much further apart than in grey arsenic", "every interface is clean and at 0 K; the search lets the outer 3 to 4 Å of each crystal mix, which for a reactive metal can take up most or all of the contact, as that may be only 11 Å thick", "the search is short and can miss the lowest arrangement, and the barriers have no image lowering or band bending", "the k-mesh is shifted to leave out the zone's centre, so states at a band's very edge aren't sampled; a negative barrier means that the Fermi level lies in the band, and its size is rough", "VASP supplied the band edges' small steps from the k-mesh to the true extrema, and the spin–orbit shift"], "caution": "Some of these results are doubtful; see the notes after them.", "electron_barrier_eV": 1.47, "hole_barrier_eV": 0.29, "hse06_band_gap_eV": 1.76, "interface_energy_J_per_m2": 0.52, "interface_energy_with_no_reservoir_J_per_m2": 0.69, "values_are": "means over the cells", "cells_without_a_result": 0, "barrier_standard_error_eV": 0.1, "barrier_standard_error_is": "from the 0.14 eV by which such a contact's cells usually scatter", "chemical_potentials_against_the_elements_eV": {"B": -0.1, "As": -0.1, "Rh": -0.19, "Bi": -0.19}, "cells": [{"contact_face": "(10-10)", "contact_strains_percent": [1.5, -4.0], "area_angstrom2": 68.7, "formula": "As68B60Bi24Rh28", "electron_barrier_eV": 1.46, "hole_barrier_eV": 0.3, "interface_energy_J_per_m2": 0.58, "k_mesh": [4, 4, 1], "largest_force_eV_per_angstrom": 0.094, "relaxation_settled": true, "thickest_mixed_layer_angstrom": 0.0, "contact_atoms": 52, "contact_atoms_over_3.6_angstrom_from_the_semiconductors": 35, "structure_from_the_learned_potential": {"lattice_angstrom": [[6.769, 0.0, 0.0], [0.0, 10.154, 0.0], [-1.526, 2.71, 42.204]], "species": ["Bi", "Bi", "Bi", "Bi", "Bi", "Bi", "Rh", "Rh", "Rh", "Rh", "Rh", "As", "As", "As", "As", "As", "As", "As", "B", "B", "B", "B", "B", "B", "As", "As", "As", "As", "As", "As", "B", "B", "B", "B", "B", "B", "As", "As", "As", "As", "As", "As", "B", "B", "B", "B", "B", "B", "As", "As", "As", "As", "As", "As", "B", "B", "B", "B", "B", "B", "As", "As", "As", "As", "As", "As", "B", "B", "B", "B", "B", "B", "As", "As", "As", "As", "As", "As", "B", "B", "B", "B", "B", "B", "As", "As", "As", "As", "As", "As", "B", "B", "B", "B", "B", "B", "As", "As", "As", "As", "As", "As", "B", "B", "B", "B", "B", "B", "As", "As", "As", "As", "As", "As", "B", "B", "B", "B", "B", "B", "As", "As", "As", "As", "As", "As", "B", "B", "B", "B", "B", "B", "As", "As", "As", "As", "As", "As", "As", "Rh", "Rh", "Rh", "Rh", "Rh", "Bi", "Bi", "Bi", "Bi", "Bi", "Bi", "Rh", "Rh", "Rh", "Rh", "Rh", "Rh", "Bi", "Bi", "Bi", "Bi", "Bi", "Bi", "Rh", "Rh", "Rh", "Rh", "Rh", "Rh", "Bi", "Bi", "Bi", "Bi", "Bi", "Bi", "Rh", "Rh", "Rh", "Rh", "Rh", "Rh"], "cartesian_positions_angstrom": [[0.913, 7.373, -15.624], [5.659, 0.675, -15.608], [3.354, 4.077, -15.544], [6.674, 3.863, -14.429], [2.636, 0.553, -14.436], [3.984, 7.347, -14.451], [4.997, 1.831, -13.115], [1.49, 8.416, -13.097], [4.598, 4.938, -13.114], [1.856, 5.163, -13.057], [0.945, 1.727, -12.854], [5.856, 8.461, -12.73], [5.098, 0.186, -11.396], [1.694, 3.456, -11.416], [1.654, -0.014, -11.362], [1.709, 6.763, -11.363], [5.14, 6.556, -11.357], [5.024, 3.392, -11.342], [3.382, 0.001, -10.213], [3.422, 6.792, -10.185], [6.766, 3.416, -10.184], [6.757, 0.028, -10.14], [3.352, 3.376, -10.155], [0.03, 6.708, -10.136], [3.4, 8.472, -8.995], [6.744, 8.454, -8.985], [3.376, 1.688, -8.982], [3.386, 5.083, -8.975], [0.008, 1.717, -8.971], [0.017, 5.06, -8.936], [1.687, 8.464, -7.802], [5.076, 1.702, -7.781], [5.072, 8.464, -7.772], [1.692, 1.695, -7.77], [5.077, 5.076, -7.766], [1.705, 5.076, -7.757], [1.694, 6.778, -6.584], [1.688, 10.152, -6.589], [5.078, 0.006, -6.584], [5.07, 6.773, -6.577], [5.073, 3.386, -6.574], [1.705, 3.383, -6.571], [3.382, 0.0, -5.389], [3.388, 3.382, -5.372], [3.38, 6.774, -5.38], [-0.001, 0.001, -5.386], [0.002, 3.385, -5.384], [-0.001, 6.773, -5.387], [3.385, 1.69, -4.186], [3.385, 5.079, -4.186], [3.385, 8.465, -4.188], [0.001, 1.694, -4.19], [0.001, 5.079, -4.191], [-0.0, 8.463, -4.19], [5.077, 8.461, -2.992], [5.077, 1.692, -2.992], [5.077, 5.077, -2.992], [1.692, 8.461, -2.992], [1.692, 1.692, -2.992], [1.692, 5.077, -2.992], [5.077, 0.0, -1.795], [5.077, 3.384, -1.795], [5.077, 6.769, -1.795], [1.692, 0.0, -1.795], [1.692, 3.384, -1.795], [1.692, 6.769, -1.795], [0.0, 6.769, -0.598], [0.0, 0.0, -0.598], [0.0, 3.384, -0.598], [3.384, 6.769, -0.598], [3.384, 0.0, -0.598], [3.384, 3.384, -0.598], [0.0, 8.461, 0.598], [0.0, 1.692, 0.598], [0.0, 5.077, 0.598], [3.384, 8.461, 0.598], [3.384, 1.692, 0.598], [3.384, 5.077, 0.598], [1.692, 5.077, 1.795], [1.692, 8.461, 1.795], [1.692, 1.692, 1.795], [5.077, 5.077, 1.795], [5.077, 8.461, 1.795], [5.077, 1.692, 1.795], [1.692, 6.769, 2.992], [1.692, 0.0, 2.992], [1.692, 3.384, 2.992], [5.077, 6.769, 2.992], [5.077, 0.0, 2.992], [5.077, 3.384, 2.992], [3.381, 3.383, 4.185], [3.381, 6.767, 4.184], [3.381, -0.003, 4.189], [0.002, 3.383, 4.189], [0.002, 6.768, 4.186], [0.002, -0.003, 4.189], [3.38, 5.076, 5.375], [3.378, 8.454, 5.384], [3.379, 1.694, 5.385], [0.005, 5.079, 5.381], [0.003, 8.456, 5.386], [0.004, 1.691, 5.386], [5.073, 5.077, 6.56], [5.073, 8.451, 6.571], [5.075, 1.695, 6.572], [1.697, 5.078, 6.581], [1.69, 8.449, 6.592], [1.692, 1.694, 6.595], [5.069, 10.148, 7.754], [5.077, 3.399, 7.758], [5.073, 6.754, 7.766], [1.693, 10.145, 7.786], [1.694, 3.4, 7.789], [1.696, 6.755, 7.799], [6.744, 10.146, 8.95], [3.405, 3.398, 8.968], [6.749, 6.728, 8.973], [6.751, 3.416, 8.971], [3.401, 10.142, 8.975], [3.404, 6.766, 8.992], [6.732, 1.712, 10.114], [6.744, 8.426, 10.119], [3.409, 1.7, 10.142], [3.405, 5.075, 10.196], [3.436, 8.458, 10.205], [6.722, 5.071, 10.254], [1.673, 1.713, 11.231], [1.654, 8.433, 11.265], [1.721, 5.068, 11.366], [5.081, 1.72, 11.374], [5.162, 8.414, 11.446], [5.002, 5.089, 11.525], [1.585, 0.01, 12.337], [1.63, 3.331, 12.503], [1.721, 6.798, 12.503], [5.323, 0.028, 12.537], [4.961, 3.332, 12.718], [5.087, 6.79, 12.808], [3.35, 10.036, 13.893], [0.222, 0.612, 14.198], [0.042, 3.431, 14.231], [0.263, 6.255, 14.251], [3.049, 2.604, 14.309], [3.143, 7.452, 14.31], [2.726, 5.029, 15.516], [0.644, 8.498, 15.586], [5.155, 1.72, 15.791], [1.736, 1.684, 16.681], [6.228, 5.034, 16.66], [3.974, 8.338, 16.813], [3.997, 0.76, 18.048], [6.269, 7.583, 17.984], [1.712, 4.224, 17.99], [6.271, 2.567, 18.1], [1.737, 9.293, 18.028], [4.012, 5.801, 18.005], [6.263, 10.132, 19.289], [1.764, 6.742, 19.239], [3.96, 3.304, 19.283], [0.641, 3.364, 20.448], [2.858, -0.042, 20.444], [5.133, 6.723, 20.378], [2.887, 2.503, 21.696], [5.128, 9.271, 21.676], [0.619, 5.888, 21.664], [5.137, 4.189, 21.683], [0.61, 0.815, 21.704], [2.885, 7.571, 21.664], [5.135, 1.653, 22.99], [0.585, 8.378, 22.92], [2.892, 5.064, 22.918], [6.28, 5.035, 24.09], [1.762, 1.707, 24.067], [4.015, 8.444, 24.102], [1.785, 4.237, 25.308], [3.932, 0.843, 25.4], [6.271, 7.568, 25.449], [4.027, 5.896, 25.295], [6.329, 2.479, 25.376], [1.684, 9.321, 25.193]]}, "structure_relaxed_in_r2scan": {"lattice_angstrom": [[6.769, 0.0, 0.0], [0.0, 10.154, 0.0], [-1.49, 2.703, 42.175]], "species": ["Bi", "Bi", "Bi", "Bi", "Bi", "Bi", "Rh", "Rh", "Rh", "Rh", "Rh", "As", "As", "As", "As", "As", "As", "As", "B", "B", "B", "B", "B", "B", "As", "As", "As", "As", "As", "As", "B", "B", "B", "B", "B", "B", "As", "As", "As", "As", "As", "As", "B", "B", "B", "B", "B", "B", "As", "As", "As", "As", "As", "As", "B", "B", "B", "B", "B", "B", "As", "As", "As", "As", "As", "As", "B", "B", "B", "B", "B", "B", "As", "As", "As", "As", "As", "As", "B", "B", "B", "B", "B", "B", "As", "As", "As", "As", "As", "As", "B", "B", "B", "B", "B", "B", "As", "As", "As", "As", "As", "As", "B", "B", "B", "B", "B", "B", "As", "As", "As", "As", "As", "As", "B", "B", "B", "B", "B", "B", "As", "As", "As", "As", "As", "As", "B", "B", "B", "B", "B", "B", "As", "As", "As", "As", "As", "As", "As", "Rh", "Rh", "Rh", "Rh", "Rh", "Bi", "Bi", "Bi", "Bi", "Bi", "Bi", "Rh", "Rh", "Rh", "Rh", "Rh", "Rh", "Bi", "Bi", "Bi", "Bi", "Bi", "Bi", "Rh", "Rh", "Rh", "Rh", "Rh", "Rh", "Bi", "Bi", "Bi", "Bi", "Bi", "Bi", "Rh", "Rh", "Rh", "Rh", "Rh", "Rh"], "cartesian_positions_angstrom": [[0.88, 7.373, -15.614], [5.621, 0.734, -15.646], [3.339, 4.102, -15.55], [6.648, 3.887, -14.4], [2.626, 0.592, -14.399], [3.965, 7.366, -14.462], [5.002, 1.794, -13.136], [1.511, 8.389, -13.116], [4.572, 4.959, -13.137], [1.831, 5.198, -13.056], [0.904, 1.732, -12.825], [5.873, 8.448, -12.754], [5.12, 0.164, -11.4], [1.705, 3.466, -11.434], [1.66, -0.03, -11.369], [1.704, 6.775, -11.35], [5.144, 6.568, -11.366], [5.016, 3.382, -11.354], [3.386, -0.004, -10.227], [3.421, 6.79, -10.196], [6.764, 3.41, -10.211], [6.77, 0.018, -10.144], [3.35, 3.375, -10.171], [0.025, 6.707, -10.136], [3.399, 8.471, -9.0], [6.741, 8.449, -8.982], [3.38, 1.685, -8.991], [3.384, 5.08, -8.984], [0.018, 1.716, -8.983], [0.022, 5.053, -8.942], [1.689, 8.46, -7.803], [5.081, 1.7, -7.792], [5.069, 8.461, -7.774], [1.698, 1.694, -7.776], [5.076, 5.071, -7.775], [1.708, 5.07, -7.761], [1.694, 6.774, -6.588], [1.69, 10.149, -6.593], [5.079, 0.004, -6.591], [5.069, 6.768, -6.583], [5.076, 3.381, -6.582], [1.71, 3.379, -6.573], [3.384, 0.0, -5.392], [3.392, 3.381, -5.375], [3.381, 6.77, -5.383], [-0.0, -0.0, -5.389], [0.005, 3.383, -5.388], [-0.002, 6.771, -5.39], [3.385, 1.689, -4.187], [3.385, 5.077, -4.187], [3.385, 8.463, -4.19], [0.002, 1.692, -4.19], [0.001, 5.077, -4.192], [-0.001, 8.462, -4.191], [5.077, 8.461, -2.992], [5.077, 1.692, -2.992], [5.077, 5.077, -2.992], [1.692, 8.461, -2.992], [1.692, 1.692, -2.992], [1.692, 5.077, -2.992], [5.077, 0.0, -1.795], [5.077, 3.384, -1.795], [5.077, 6.769, -1.795], [1.692, 0.0, -1.795], [1.692, 3.384, -1.795], [1.692, 6.769, -1.795], [0.0, 6.769, -0.598], [0.0, 0.0, -0.598], [0.0, 3.384, -0.598], [3.384, 6.769, -0.598], [3.384, 0.0, -0.598], [3.384, 3.384, -0.598], [0.0, 8.461, 0.598], [0.0, 1.692, 0.598], [0.0, 5.077, 0.598], [3.384, 8.461, 0.598], [3.384, 1.692, 0.598], [3.384, 5.077, 0.598], [1.692, 5.077, 1.795], [1.692, 8.461, 1.795], [1.692, 1.692, 1.795], [5.077, 5.077, 1.795], [5.077, 8.461, 1.795], [5.077, 1.692, 1.795], [1.692, 6.769, 2.992], [1.692, 0.0, 2.992], [1.692, 3.384, 2.992], [5.077, 6.769, 2.992], [5.077, 0.0, 2.992], [5.077, 3.384, 2.992], [3.382, 3.384, 4.187], [3.382, 6.768, 4.187], [3.382, -0.001, 4.194], [0.002, 3.386, 4.191], [0.002, 6.769, 4.188], [0.001, -0.001, 4.193], [3.382, 5.076, 5.38], [3.379, 8.454, 5.389], [3.381, 1.696, 5.389], [0.003, 5.08, 5.387], [-0.0, 8.456, 5.389], [0.002, 1.693, 5.39], [5.073, 5.078, 6.568], [5.073, 8.452, 6.58], [5.075, 1.697, 6.579], [1.698, 5.079, 6.589], [1.687, 8.452, 6.597], [1.692, 1.696, 6.599], [5.07, 10.15, 7.759], [5.078, 3.4, 7.767], [5.071, 6.754, 7.777], [1.69, 10.147, 7.792], [1.691, 3.399, 7.798], [1.692, 6.757, 7.806], [6.742, 10.148, 8.958], [3.405, 3.402, 8.973], [6.747, 6.732, 8.985], [6.749, 3.417, 8.987], [3.401, 10.144, 8.98], [3.399, 6.764, 9.001], [6.735, 1.711, 10.13], [6.743, 8.43, 10.129], [3.409, 1.701, 10.144], [3.401, 5.075, 10.205], [3.429, 8.459, 10.209], [6.726, 5.075, 10.265], [1.684, 1.716, 11.252], [1.652, 8.44, 11.284], [1.717, 5.069, 11.398], [5.077, 1.718, 11.39], [5.154, 8.422, 11.453], [5.004, 5.093, 11.53], [1.593, 0.013, 12.349], [1.648, 3.328, 12.534], [1.731, 6.81, 12.52], [5.286, 0.022, 12.544], [4.963, 3.351, 12.708], [5.077, 6.788, 12.805], [3.335, 9.982, 13.942], [0.19, 0.592, 14.183], [0.017, 3.377, 14.227], [0.246, 6.232, 14.248], [3.113, 2.698, 14.331], [3.172, 7.442, 14.331], [2.769, 5.056, 15.535], [0.6, 8.489, 15.571], [5.144, 1.664, 15.815], [1.757, 1.72, 16.665], [6.248, 5.032, 16.649], [3.996, 8.352, 16.808], [4.0, 0.752, 18.065], [6.274, 7.596, 17.997], [1.729, 4.271, 18.011], [6.299, 2.555, 18.097], [1.742, 9.286, 17.983], [4.028, 5.817, 17.987], [6.28, 10.138, 19.282], [1.782, 6.76, 19.243], [3.974, 3.304, 19.268], [0.656, 3.359, 20.433], [2.842, -0.064, 20.436], [5.126, 6.71, 20.373], [2.898, 2.477, 21.682], [5.128, 9.276, 21.646], [0.632, 5.888, 21.633], [5.15, 4.158, 21.677], [0.608, 0.815, 21.701], [2.886, 7.569, 21.68], [5.141, 1.645, 22.997], [0.564, 8.362, 22.909], [2.894, 5.042, 22.9], [6.276, 5.029, 24.045], [1.769, 1.727, 24.051], [4.028, 8.472, 24.083], [1.756, 4.267, 25.281], [3.92, 0.858, 25.402], [6.264, 7.583, 25.468], [4.035, 5.928, 25.208], [6.339, 2.455, 25.372], [1.662, 9.352, 25.132]]}}, {"contact_face": "(0001)", "contact_strains_percent": [-1.7, -5.4], "area_angstrom2": 68.7, "formula": "As56B48Bi20Rh23", "electron_barrier_eV": 1.49, "hole_barrier_eV": 0.27, "interface_energy_J_per_m2": 0.45, "k_mesh": [4, 4, 1], "largest_force_eV_per_angstrom": 0.069, "relaxation_settled": true, "thickest_mixed_layer_angstrom": 0.0, "contact_atoms": 43, "contact_atoms_over_3.6_angstrom_from_the_semiconductors": 27, "structure_from_the_learned_potential": {"lattice_angstrom": [[-6.769, 0.0, 0.0], [-3.384, -10.154, 0.0], [-4.34, -4.576, 34.746]], "species": ["Rh", "Rh", "Rh", "Rh", "Rh", "Bi", "Bi", "Bi", "Bi", "Bi", "Rh", "Rh", "Rh", "Rh", "Rh", "As", "As", "As", "As", "As", "As", "As", "B", "B", "B", "B", "B", "B", "As", "As", "As", "As", "As", "As", "B", "B", "B", "B", "B", "B", "As", "As", "As", "As", "As", "As", "B", "B", "B", "B", "B", "B", "As", "As", "As", "As", "As", "As", "B", "B", "B", "B", "B", "B", "As", "As", "As", "As", "As", "As", "B", "B", "B", "B", "B", "B", "As", "As", "As", "As", "As", "As", "B", "B", "B", "B", "B", "B", "As", "As", "As", "As", "As", "As", "B", "B", "B", "B", "B", "B", "As", "As", "As", "As", "As", "As", "B", "B", "B", "B", "B", "B", "As", "As", "As", "As", "As", "As", "As", "Rh", "Rh", "Rh", "Bi", "Bi", "Bi", "Bi", "Bi", "Rh", "Rh", "Rh", "Rh", "Rh", "Bi", "Bi", "Bi", "Bi", "Bi", "Rh", "Rh", "Rh", "Rh", "Rh", "Bi", "Bi", "Bi", "Bi", "Bi"], "cartesian_positions_angstrom": [[-7.374, -3.396, -13.909], [-7.158, -7.394, -13.862], [-3.93, -9.473, -13.824], [-4.01, -5.471, -13.776], [-3.907, -1.309, -13.781], [-1.619, -1.383, -12.393], [-8.42, -5.407, -12.452], [-5.003, -7.594, -12.206], [-8.39, -9.311, -12.34], [-4.938, -3.379, -12.272], [-7.277, -3.391, -10.812], [-7.08, -7.022, -10.724], [-3.668, -9.864, -10.76], [-6.51, -9.952, -10.634], [-3.075, -6.968, -10.596], [-2.918, -3.394, -10.278], [-6.819, -5.148, -9.112], [-6.82, -1.609, -9.129], [-3.362, -5.3, -8.933], [-3.365, -1.467, -8.954], [-6.76, -8.436, -8.873], [-3.374, -8.495, -8.863], [-5.122, -5.099, -7.86], [-5.123, -1.665, -7.87], [-8.432, -5.124, -7.771], [-1.664, -1.635, -7.786], [-5.07, -8.43, -7.695], [-8.451, -8.495, -7.692], [-5.092, -3.379, -6.673], [-1.686, -3.377, -6.628], [-5.085, -6.737, -6.559], [-5.084, -0.033, -6.559], [-8.446, -6.776, -6.538], [-5.064, -10.146, -6.541], [-6.765, -6.767, -5.354], [-6.769, -3.381, -5.42], [-3.384, -6.753, -5.368], [-3.392, -3.381, -5.435], [-3.384, -0.016, -5.368], [-6.766, -0.001, -5.356], [-6.767, -5.064, -4.19], [-6.767, -1.7, -4.189], [-3.385, -5.059, -4.196], [-3.386, -1.706, -4.194], [-6.768, -8.467, -4.18], [-3.384, -8.454, -4.181], [-5.077, -8.461, -2.992], [-5.077, -5.077, -2.992], [-8.461, -8.461, -2.992], [-8.461, -5.077, -2.992], [-1.692, -1.692, -2.992], [-5.077, -1.692, -2.992], [-5.077, -6.769, -1.795], [-5.077, -3.384, -1.795], [-8.461, -6.769, -1.795], [-1.692, -3.384, -1.795], [-5.077, -10.154, -1.795], [-8.461, -10.154, -1.795], [-6.769, 0.0, -0.598], [-3.384, -6.769, -0.598], [-3.384, 0.0, -0.598], [-6.769, -6.769, -0.598], [-6.769, -3.384, -0.598], [-3.384, -3.384, -0.598], [-3.384, -8.461, 0.598], [-3.384, -5.077, 0.598], [-6.769, -8.461, 0.598], [-6.769, -5.077, 0.598], [-6.769, -1.692, 0.598], [-3.384, -1.692, 0.598], [-5.077, -1.692, 1.795], [-8.461, -8.461, 1.795], [-1.692, -1.692, 1.795], [-5.077, -8.461, 1.795], [-5.077, -5.077, 1.795], [-8.461, -5.077, 1.795], [-5.077, 0.0, 2.992], [-8.461, -6.769, 2.992], [-1.692, 0.0, 2.992], [-5.077, -6.769, 2.992], [-5.077, -3.384, 2.992], [-1.692, -3.384, 2.992], [-3.391, -3.391, 4.189], [-3.387, 0.0, 4.186], [-6.764, -3.388, 4.19], [-6.768, 0.001, 4.189], [-3.385, -6.769, 4.184], [-6.77, -6.768, 4.183], [-3.401, -1.696, 5.379], [-6.766, -8.454, 5.379], [-6.758, -1.694, 5.384], [-3.383, -8.453, 5.381], [-3.394, -5.087, 5.391], [-6.76, -5.083, 5.386], [-1.7, -1.68, 6.532], [-8.458, -5.103, 6.563], [-8.458, -8.488, 6.569], [-5.076, -8.414, 6.578], [-5.082, -5.084, 6.614], [-5.077, -1.711, 6.622], [-5.084, -10.122, 7.697], [-1.704, -3.376, 7.701], [-8.449, -6.813, 7.76], [-5.068, -0.004, 7.808], [-5.083, -3.419, 7.846], [-5.078, -6.742, 7.865], [-3.457, -10.141, 8.919], [-6.693, -10.117, 8.956], [-6.845, -3.436, 8.966], [-3.329, -3.433, 8.976], [-3.318, -6.746, 8.998], [-6.82, -6.793, 9.045], [-7.01, -1.699, 10.084], [-3.172, -1.686, 10.086], [-3.428, -8.473, 10.16], [-2.984, -5.08, 10.218], [-7.21, -5.087, 10.177], [-6.723, -8.494, 10.298], [-5.091, -1.233, 11.401], [-8.603, -9.017, 11.828], [-4.899, -8.209, 12.038], [-1.699, -1.766, 12.027], [-7.098, -3.916, 13.02], [-3.726, -5.92, 13.407], [-3.771, -10.067, 13.539], [-7.109, -7.747, 13.62], [-3.792, -1.954, 13.762], [-5.173, -3.962, 14.946], [-8.084, -5.582, 14.878], [-8.245, -9.914, 15.008], [-1.238, -2.092, 14.983], [-4.807, -7.967, 15.009], [-5.95, -5.943, 16.556], [-2.672, -3.897, 16.4], [-5.911, -1.856, 16.601], [-5.899, -10.055, 16.356], [-9.291, -7.831, 16.393], [-4.87, -7.982, 17.932], [-8.3, -5.905, 17.955], [-4.776, -3.891, 18.024], [-1.549, -1.87, 17.948], [-8.16, -9.954, 17.946], [-3.766, -5.959, 19.495], [-7.145, -3.898, 19.37], [-3.744, -1.831, 19.514], [-3.741, -9.964, 19.358], [-7.222, -7.948, 19.455]]}, "structure_relaxed_in_r2scan": {"lattice_angstrom": [[-6.769, 0.0, 0.0], [-3.384, -10.154, 0.0], [-4.347, -4.516, 34.721]], "species": ["Rh", "Rh", "Rh", "Rh", "Rh", "Bi", "Bi", "Bi", "Bi", "Bi", "Rh", "Rh", "Rh", "Rh", "Rh", "As", "As", "As", "As", "As", "As", "As", "B", "B", "B", "B", "B", "B", "As", "As", "As", "As", "As", "As", "B", "B", "B", "B", "B", "B", "As", "As", "As", "As", "As", "As", "B", "B", "B", "B", "B", "B", "As", "As", "As", "As", "As", "As", "B", "B", "B", "B", "B", "B", "As", "As", "As", "As", "As", "As", "B", "B", "B", "B", "B", "B", "As", "As", "As", "As", "As", "As", "B", "B", "B", "B", "B", "B", "As", "As", "As", "As", "As", "As", "B", "B", "B", "B", "B", "B", "As", "As", "As", "As", "As", "As", "B", "B", "B", "B", "B", "B", "As", "As", "As", "As", "As", "As", "As", "Rh", "Rh", "Rh", "Bi", "Bi", "Bi", "Bi", "Bi", "Rh", "Rh", "Rh", "Rh", "Rh", "Bi", "Bi", "Bi", "Bi", "Bi", "Rh", "Rh", "Rh", "Rh", "Rh", "Bi", "Bi", "Bi", "Bi", "Bi"], "cartesian_positions_angstrom": [[-7.335, -3.425, -13.911], [-7.136, -7.527, -13.781], [-4.066, -9.424, -13.744], [-4.037, -5.432, -13.786], [-3.873, -1.367, -13.787], [-1.61, -1.423, -12.418], [-8.404, -5.433, -12.525], [-5.0, -7.438, -12.166], [-8.444, -9.491, -12.387], [-4.97, -3.376, -12.286], [-7.263, -3.389, -10.787], [-7.107, -6.95, -10.694], [-3.706, -9.917, -10.748], [-6.541, -9.966, -10.648], [-3.058, -6.963, -10.557], [-2.93, -3.409, -10.326], [-6.821, -5.131, -9.098], [-6.817, -1.617, -9.121], [-3.358, -5.283, -8.929], [-3.367, -1.484, -8.973], [-6.762, -8.435, -8.885], [-3.375, -8.516, -8.857], [-5.123, -5.097, -7.857], [-5.121, -1.672, -7.872], [-8.431, -5.118, -7.769], [-1.667, -1.642, -7.799], [-5.075, -8.439, -7.714], [-8.447, -8.496, -7.707], [-5.089, -3.382, -6.665], [-1.69, -3.377, -6.625], [-5.09, -6.744, -6.565], [-5.084, -0.035, -6.562], [-8.446, -6.78, -6.548], [-5.067, -10.15, -6.552], [-6.767, -6.768, -5.358], [-6.768, -3.38, -5.419], [-3.386, -6.757, -5.376], [-3.392, -3.382, -5.428], [-3.384, -0.017, -5.372], [-6.768, -0.004, -5.363], [-6.768, -5.066, -4.193], [-6.768, -1.701, -4.19], [-3.385, -5.065, -4.199], [-3.386, -1.706, -4.194], [-6.768, -8.468, -4.183], [-3.384, -8.457, -4.185], [-5.077, -8.461, -2.992], [-5.077, -5.077, -2.992], [-8.461, -8.461, -2.992], [-8.461, -5.077, -2.992], [-1.692, -1.692, -2.992], [-5.077, -1.692, -2.992], [-5.077, -6.769, -1.795], [-5.077, -3.384, -1.795], [-8.461, -6.769, -1.795], [-1.692, -3.384, -1.795], [-5.077, -10.154, -1.795], [-8.461, -10.154, -1.795], [-6.769, 0.0, -0.598], [-3.384, -6.769, -0.598], [-3.384, 0.0, -0.598], [-6.769, -6.769, -0.598], [-6.769, -3.384, -0.598], [-3.384, -3.384, -0.598], [-3.384, -8.461, 0.598], [-3.384, -5.077, 0.598], [-6.769, -8.461, 0.598], [-6.769, -5.077, 0.598], [-6.769, -1.692, 0.598], [-3.384, -1.692, 0.598], [-5.077, -1.692, 1.795], [-8.461, -8.461, 1.795], [-1.692, -1.692, 1.795], [-5.077, -8.461, 1.795], [-5.077, -5.077, 1.795], [-8.461, -5.077, 1.795], [-5.077, 0.0, 2.992], [-8.461, -6.769, 2.992], [-1.692, 0.0, 2.992], [-5.077, -6.769, 2.992], [-5.077, -3.384, 2.992], [-1.692, -3.384, 2.992], [-3.39, -3.389, 4.192], [-3.386, 0.0, 4.188], [-6.763, -3.385, 4.191], [-6.767, 0.002, 4.189], [-3.384, -6.768, 4.187], [-6.769, -6.766, 4.187], [-3.398, -1.695, 5.383], [-6.767, -8.456, 5.38], [-6.757, -1.693, 5.387], [-3.383, -8.456, 5.382], [-3.391, -5.085, 5.395], [-6.761, -5.078, 5.39], [-1.696, -1.681, 6.538], [-8.456, -5.094, 6.568], [-8.458, -8.48, 6.574], [-5.074, -8.412, 6.575], [-5.08, -5.079, 6.618], [-5.074, -1.707, 6.624], [-5.081, -10.119, 7.698], [-1.699, -3.377, 7.717], [-8.446, -6.804, 7.76], [-5.072, -0.003, 7.815], [-5.077, -3.41, 7.845], [-5.075, -6.746, 7.853], [-3.462, -10.126, 8.94], [-6.688, -10.119, 8.962], [-6.834, -3.432, 8.98], [-3.329, -3.422, 8.988], [-3.316, -6.73, 8.999], [-6.813, -6.795, 9.035], [-7.004, -1.693, 10.092], [-3.167, -1.68, 10.096], [-3.432, -8.439, 10.15], [-2.984, -5.074, 10.236], [-7.16, -5.095, 10.197], [-6.725, -8.491, 10.274], [-5.092, -1.19, 11.403], [-8.6, -8.995, 11.813], [-4.921, -8.136, 12.029], [-1.702, -1.775, 12.038], [-7.195, -3.919, 13.099], [-3.781, -5.861, 13.43], [-3.809, -10.012, 13.46], [-7.107, -7.765, 13.638], [-3.84, -1.927, 13.773], [-5.243, -3.908, 14.955], [-8.113, -5.675, 14.921], [-8.326, -9.897, 14.985], [-1.22, -1.943, 14.942], [-4.777, -7.953, 14.979], [-5.968, -5.907, 16.587], [-2.678, -3.844, 16.278], [-5.964, -1.847, 16.657], [-5.935, -9.995, 16.328], [-9.307, -7.85, 16.47], [-4.89, -7.955, 17.916], [-8.394, -5.818, 17.946], [-4.693, -3.837, 18.024], [-1.676, -1.86, 17.925], [-8.12, -9.982, 17.944], [-3.798, -5.875, 19.534], [-7.147, -3.851, 19.282], [-3.756, -1.806, 19.59], [-3.778, -9.986, 19.324], [-7.213, -7.895, 19.376]]}}], "notes_on_the_results": {"notes": ["in cells 1 and 2 the two interfaces together are rich in the semiconductor's anions, as the search could choose among a face's endings and add atoms; a real contact with fewer to draw on could have another barrier", "the search could add or remove atoms at the chemical potentials given, as if from a reservoir, and the interface energy includes what that gained; had the two crystals been their only source, with pure elements left over, the same cells would give 0.69 J/m², or less if those elements reacted in turn"]}, "run_times": ["structure search with the learned potential PET-MAD, 2 runs (147 to 180 atoms): 711 to 987 s each on 16 vCPUs (AMD EPYC, Intel Xeon).", "r²SCAN relaxation in our DFT code, 2 runs (147 to 180 atoms): 203 to 248 s each on 16 vCPUs (AMD EPYC, Intel Xeon).", "r²SCAN single point in our DFT code (180 atoms): 426 s on 60 vCPUs (AMD EPYC).", "r²SCAN single point in our DFT code (147 atoms): 181 s on 16 vCPUs (AMD EPYC)."]}